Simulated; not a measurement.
{"formula": "Al2SbAs", "space_group": "P-4m2", "property": "phonon spectrum", "method": {"name": "harmonic phonons by finite displacements in r²SCAN+rVV10", "program": "The DFT code for the forces and phonopy 4.13 for the interpolation, with our own scripts for the force constants and sums", "known_error": "In our tests of r²SCAN on insulators without moments, the highest optical frequency at Γ, without any longitudinal shift, was typically 1.3% from the measured one (91 crystals) and the entropy at 298 K 1.2% (62), with nine in ten within about 6 and 4%, but one soft polar mode was 30% too low."}, "notes": ["The force constants are from frozen waves at 10 distinct wavevectors, on a superlattice that is at least 16 Å across.", "The LO–TO splitting is from Born charges and ε∞ found by perturbation theory with r²SCAN.", "The sums over the modes are given whether or not the crystal survives to each temperature, and leave out anharmonicity and thermal expansion.", "An instability between the calculated wavevectors could be missed, as could a weak one to a uniform strain.", "The Debye temperature is that of a Debye spectrum with the same mean frequency, and can lie far from the usual one, which rests on the sound waves.", "The dispersion's lines are in the reciprocal axes of the conventional cell, and run from Γ up to the wave that doubles the primitive cell. A point with * is interpolated, which is least sure for the lowest branches, and can make a real mode imaginary. At ζ = 0 the longitudinal modes have their shift for that direction.", "The values leave out spin–orbit coupling.", "The remaining notes are on the crystal's structure and ground state.", "Without spin–orbit coupling, a narrow gap in r²SCAN+rVV10 of a compound of Sb, Te, Hg or Tl can be too wide as well as too narrow.", "With spin–orbit coupling a gap in r²SCAN+rVV10 is usually too narrow, so it needn't be nearer the real one than the gap without."], "values": {"has_imaginary_modes": false, "highest_frequency_cm-1": 378, "optical_frequencies_at_gamma_cm-1": [84, 84, 185, 308, 308, 335, 335, 337, 367], "frequencies_at_zone_boundary_cm-1": {"R": [56, 59, 65, 68, 174, 193, 322, 324, 325, 328, 345, 352], "Z": [64, 64, 82, 82, 118, 142, 310, 310, 320, 320, 362, 369], "X": [66, 85, 105, 107, 148, 168, 311, 315, 322, 322, 337, 338], "M": [77, 83, 83, 92, 189, 189, 302, 310, 310, 314, 357, 378], "A": [105, 105, 105, 125, 176, 176, 310, 312, 312, 312, 325, 327]}, "dispersion_cm-1": {"(ζ, 0, 0)": {"ζ = 0": [0, 0, 0, 84, 84, 185, 308, 309, 335, 337, 364, 367], "ζ = 1/8*": [22, 32, 54, 86, 98, 181, 308, 309, 334, 334, 359, 363], "ζ = 1/4*": [42, 63, 88, 94, 123, 174, 306, 310, 330, 330, 343, 357], "ζ = 3/8*": [58, 87, 89, 111, 141, 169, 306, 313, 325, 327, 337, 345], "ζ = 1/2": [66, 85, 105, 107, 148, 168, 311, 315, 322, 322, 337, 338]}, "(ζ, ζ, 0)": {"ζ = 0": [0, 0, 0, 84, 84, 185, 308, 309, 335, 337, 364, 367], "ζ = 1/8*": [41, 42, 69, 97, 102, 178, 308, 309, 329, 331, 350, 365], "ζ = 1/4": [71, 72, 106, 112, 139, 169, 310, 317, 317, 319, 321, 366], "ζ = 3/8*": [81, 82, 96, 100, 175, 181, 305, 309, 310, 313, 346, 370], "ζ = 1/2": [77, 83, 83, 92, 189, 189, 302, 310, 310, 314, 357, 378]}, "(0, 0, ζ)": {"ζ = 0": [0, 0, 0, 84, 84, 185, 308, 308, 335, 335, 365, 367], "ζ = 1/8*": [20, 20, 36, 85, 85, 181, 308, 308, 334, 334, 365, 367], "ζ = 1/4*": [40, 40, 70, 85, 85, 171, 307, 307, 330, 330, 365, 367], "ζ = 3/8*": [56, 56, 84, 84, 100, 155, 309, 309, 324, 324, 363, 368], "ζ = 1/2": [64, 64, 82, 82, 118, 142, 310, 310, 320, 320, 362, 369]}}, "density_of_states": {"bin_width_cm-1": 20, "percent_of_modes": [0, 1, 3, 9, 14, 7, 2, 3, 9, 2, 0, 0, 0, 0, 0, 20, 20, 8, 2]}, "mean_frequency_cm-1": 218, "mean_frequency_by_element_cm-1": {"Al": 289, "Sb": 127, "As": 166}, "debye_temperature_of_the_mean_frequency_K": 418, "widest_gap_cm-1": 108, "branch_groups": [{"branches": 6, "range_cm-1": [0, 193], "kinetic_energy_percent": {"Sb": 44, "As": 40, "Al": 16}}, {"branches": 6, "range_cm-1": [301, 378], "kinetic_energy_percent": {"Al": 84, "As": 10}}], "zero_point_energy_meV_per_atom": 40.5, "vibrational_free_energy_meV_per_atom": {"50 K": 40, "100 K": 37, "200 K": 20, "298 K": -6, "600 K": -127, "1000 K": -345}, "vibrational_entropy_J_per_K_mol_atoms": {"50 K": 3.4, "100 K": 9.8, "200 K": 21.1, "298 K": 29.6, "600 K": 46.0, "1000 K": 58.5}, "isochoric_heat_capacity_J_per_K_mol_atoms": {"50 K": 6.3, "100 K": 12.6, "200 K": 19.8, "298 K": 22.3, "600 K": 24.2, "1000 K": 24.7}, "isochoric_specific_heat_at_298_K_J_per_g_K": 0.356, "mean_on_site_force_constant_N_per_m": {"Al": 145, "Sb": 165, "As": 155}, "rms_displacement_along_one_axis_at_298_K_Å": {"Al": 0.098, "Sb": 0.093, "As": 0.091}, "rms_displacement_along_one_axis_at_0_K_Å": {"Al": 0.053, "Sb": 0.038, "As": 0.042}, "rms_displacement_by_axis_at_298_K_Å": {"Al": {"c": 0.098, "perpendicular to c": 0.099}, "Sb": {"c": 0.091, "perpendicular to c": 0.093}, "As": {"c": 0.093, "perpendicular to c": 0.091}}}, "structure": {"cell": {"a": 4.177, "c": 5.92}, "sites": [["Al", "2g", 0, 0.5, 0.2692], ["Sb", "1a", 0, 0, 0], ["As", "1c", 0.5, 0.5, 0.5]], "relaxed_in": "r²SCAN+rVV10", "starting_structure": "an ordered model of a disordered alloy, made by putting other elements into a structure from the Materials Project or the Crystallography Open Database and relaxing it with the learned potential PET-OMat"}, "ground_state": {"method": "r²SCAN+rVV10", "program": "dft", "energy_above_hull_meV_per_atom": 37, "magnetic_order": "none"}, "notes_on_the_results": {"notes": ["The optical frequencies at Γ are without the shift of the longitudinal modes, which takes none above the highest.", "The zone's boundary is listed only where a wave doubles the cell. The softest mode there has 84% of its kinetic energy on Sb and 16% on Al, and moves the atoms mostly perpendicular to c."]}, "run_times": {"this_property": ["r²SCAN+rVV10 single point, 7 runs (4 atoms, 256 k-points): 6 to 14 s each on 4 vCPUs (AMD EPYC), summing to 72 s.", "r²SCAN+rVV10 single point, 37 runs: from 6 s (8 atoms, 128 k-points) to 18 s (16 atoms, 64 k-points) on 16 vCPUs (AMD EPYC), summing to 7.0 min.", "r²SCAN DFPT permittivity and Born charges with their ground state (4 atoms, 216 k-points, 1,000-point k-mesh for the density and further k-points of its own for the field's response): 42 s on 4 vCPUs (AMD EPYC).", "phonopy, phonon spectrum and thermal properties from given force constants (4 atoms): 1 s on 4 vCPUs (Intel Xeon).", "phonopy, phonon density of states from given force constants (4 atoms): 1 s on 4 vCPUs (Intel Xeon).", "phonopy, phonon dispersion from given force constants (4 atoms): 2 s on 4 vCPUs (Intel Xeon).", "Together these used 2.0 vCPU-hours."]}}